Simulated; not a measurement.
{"formula": "Mg5Te4Se", "space_group": "P3m1", "property": "point defect", "of": {"defect": "Te vacancy", "site": ["Te", "1b", "1/3", "2/3", 0.8205]}, "method": {"name": "DD-RSH-CAM supercell at one k-point, with the atoms held where r²SCAN+rVV10 left them after a search in PBEsol, and corrected for its size", "program": "VASP 6.6.1, with our DFT code for the band gap and the permittivities, and pydefect 0.10.1 for the correction", "known_error": "Seven anion vacancies' levels were 0.2 eV from measured ones on average."}, "notes": ["The exact exchange is cut off at 8.5 Å, the radius of a sphere of the supercell's volume, but the nearest images lie only 9.0 Å apart. So electrons partly exchange with their own copies, which lowers the valence band, and can put a level in DD-RSH-CAM too high in the gap by some tenths of an eV.", "The remaining notes are on the crystal's structure and ground state.", "The gap in r²SCAN+rVV10 is typically 20 to 30% too narrow, by our tests.", "With spin–orbit coupling a gap in r²SCAN+rVV10 is usually too narrow, so it needn't be nearer the real one than the gap without."], "caution": "Some of these results are doubtful; see the notes after them.", "values": {"stable_charges": null, "transition_levels": null}, "structure": {"cell": {"a": 4.49, "c": 36.491}, "sites": [["Mg", "1a", 0, 0, 0], ["Mg", "1a", 0, 0, 0.1911], ["Mg", "1a", 0, 0, 0.3821], ["Mg", "1a", 0, 0, 0.5881], ["Mg", "1a", 0, 0, 0.794], ["Mg", "1b", "1/3", "2/3", 0.0878], ["Mg", "1b", "1/3", "2/3", 0.2788], ["Mg", "1b", "1/3", "2/3", 0.4851], ["Mg", "1b", "1/3", "2/3", 0.691], ["Mg", "1b", "1/3", "2/3", 0.897], ["Te", "1a", 0, 0, 0.1145], ["Te", "1a", 0, 0, 0.3056], ["Te", "1a", 0, 0, 0.5115], ["Te", "1a", 0, 0, 0.7175], ["Te", "1a", 0, 0, 0.9234], ["Te", "1b", "1/3", "2/3", 0.4085], ["Te", "1b", "1/3", "2/3", 0.6145], ["Te", "1b", "1/3", "2/3", 0.8205], ["Se", "1b", "1/3", "2/3", 0.0175], ["Se", "1b", "1/3", "2/3", 0.2086]], "relaxed_in": "r²SCAN+rVV10", "starting_structure": "a calculated one from the Alexandria database"}, "ground_state": {"method": "r²SCAN+rVV10", "program": "our DFT code", "energy_above_hull_meV_per_atom": 19, "magnetic_order": "none"}, "notes_on_the_results": {"notes": ["Charges from +2 to −2 were calculated, in a supercell of 80 atoms whose images lie 9.0 Å apart. There, at one mean-value k-point, away from Γ, VASP relaxed 16 defect structures with PBEsol, and then, with r²SCAN+rVV10, the best at each charge that the defect held. A relaxation stops, often at its first step in the second functional, once it is predicted to gain under 4 meV more in the first or 8 meV in the second, and that gain is counted. One that runs out of steps may have up to 50 meV left. The size correction (after Kumagai and Oba) uses a static permittivity taken as 7.1 to 7.6 by axis. In our DFT code's perturbation theory with r²SCAN a polar vibration is too near zero in frequency to fix the permittivity, and that vibration is taken as real and very soft. Of three sites it is on the one that is lowest at a charge of +2, by 0.23 and 0.45 eV in PBEsol. Its other charges were started only there, and on another site its levels may differ. Of the eight sites that Te has, only three were calculated.", "VASP then ran DD-RSH-CAM on five of the defect's structures and on the perfect cell, with the atoms held. Those are the states that were stable in r²SCAN or might become so, and the hybrid hasn't tested any other charge. The valence-band top is the perfect cell's highest level, moved by r²SCAN's step from its k-point to the true top, and the gap of 3.4 eV is DD-RSH-CAM's by our DFT code. These values leave out spin–orbit coupling, which narrows the ground state's gap by 0.26 eV. DD-RSH-CAM's share of exact exchange falls from 100% at short range to 21% at long range, which is the inverse of the crystal's electronic permittivity, and is half way between at 0.4 Å.", "Its levels in DD-RSH-CAM aren't settled, since not every run finished soundly.", "Counting from the valence-band top, the study from r²SCAN+rVV10's energies, in HSE06's gap of 2.7 eV, has (+2/0) at 1.58 eV. That puts (+2/0) 1.13 eV below HSE06's conduction-band bottom.", "These further numbers aren't settled. By DD-RSH-CAM's own states, at +2, +1, 0 and −1, (+2/0) lies 1.08 eV below the conduction-band bottom."]}, "run_times": {"this_property": ["Our DFT code, r²SCAN DFPT permittivity and Born charges with their ground state (20 atoms, 36 k-points, further k-points of its own for the field's response): 88 s on 16 vCPUs (AMD EPYC).", "Our DFT code, RPA@r²SCAN dielectric matrix at one q-point with its ground state (20 atoms, 4 k-points, 2,658 empty bands, 100 eV screening cutoff): 4.0 min on 16 vCPUs (AMD EPYC).", "Our DFT code, DD-RSH-CAM single point (20 atoms, 25 k-points): 2.5 min on 16 vCPUs (AMD EPYC).", "Our DFT code, r²SCAN single point, 2 runs (20 atoms): 13 s (25 k-points) and 37 s (81 k-points) on 4 vCPUs (AMD EPYC).", "Our DFT code, r²SCAN single point with band energies (20 atoms, 25 k-points, bands at 26 k-points): 18 s on 16 vCPUs (AMD EPYC).", "Our DFT code, r²SCAN single point with band energies, 2 runs (20 atoms): 23 s (25 k-points, bands at 6 k-points) and 27 s (49 k-points, bands at 4 k-points) on 4 vCPUs (AMD EPYC).", "Our DFT code, HSE06 single point (20 atoms, 25 k-points): 1.9 min on 16 vCPUs (AMD EPYC).", "Our DFT code, r²SCAN DFPT Γ-point phonons, permittivity and Born charges with their ground state (20 atoms, 36 k-points, further k-points of its own for the field's response): 3.6 min on 16 vCPUs (AMD EPYC).", "pydefect, finite-size charge corrections, 19 runs: 2 to 5 s each on 4 vCPUs (AMD EPYC), summing to 59 s.", "Its runs, timed or not, include those on the perfect crystal, and the semilocal search for the defect's structures."]}}